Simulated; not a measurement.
{"formula": "SrHfO3", "space_group": "Pnma", "property": "relaxed structure and ground state", "method": {"name": "r²SCAN+rVV10", "program": "dft", "spin_orbit_shift_from": {"band gap": "r²SCAN+rVV10+SOC", "formation energy": "r²SCAN+rVV10+SOC"}, "in_general": "The crystal is relaxed with density functional theory in a plane-wave PAW code, using r²SCAN+rVV10, with spin. That is r²SCAN, a meta-GGA functional, with the nonlocal rVV10 term for dispersion forces. DFT starts from a learned potential's guess (PET-MAD or PET-OMat) where that lies near the starting structure, and from the starting structure too where the guess goes far. A few collinear magnetic orders are tried wherever a moment survives, and the relaxation keeps the starting symmetry unless such an order lowers it. All this is at 0 K, for perfectly ordered crystals, without zero-point energy, spin–orbit coupling or a Hubbard U.", "caveats": ["In tests, the formation energies of hafnium's oxides and nitrides differed by up to 0.07 eV per atom between programs that used the same functional."]}, "values": {"volume_Å3_per_atom": 13.54, "density_g_per_cm3": 7.71, "formation_energy_eV_per_atom": -3.715, "cohesive_energy_eV_per_atom": 7.15, "band_gap_eV": 4.78, "least_direct_gap_eV": 4.78, "formation_energy_with_spin_orbit_eV_per_atom": -3.713, "band_gap_with_spin_orbit_eV": 4.67, "magnetic_order": "none"}, "structure": {"cell": {"a": 5.78, "b": 8.142, "c": 5.753}, "sites": [["Sr", "4c", 0.0266, 0.25, 0.4944], ["Hf", "4a", 0, 0, 0], ["O", "4c", 0.4848, 0.25, 0.5701], ["O", "8d", 0.217, 0.5368, 0.7169]], "relaxed_in": "r²SCAN+rVV10", "starting_structure": "a calculated one from the Materials Project", "before_relaxation": {"space_group": "Pnma", "cell": {"a": 5.777, "b": 8.141, "c": 5.761}, "sites": [["Sr", "4c", 0.0244, 0.25, 0.4948], ["Hf", "4a", 0, 0, 0], ["O", "4c", 0.4866, 0.25, 0.5663], ["O", "8d", 0.2193, 0.5348, 0.7193]]}}, "notes_on_the_results": {"notes": ["Relaxed SrHfO₃: space group Pnma, 20 atoms in the primitive cell, 13.54 Å³ per atom, 7.71 g/cm³", "Neighbours: Sr has 10 O at 2.52 to 3.26 Å [2 more O at 3.38 Å]. Hf has 6 O at 2.08 Å [HfO₆ octahedron]. O1 has 2 Hf at 2.08 Å (157° apart) and 4 Sr (2 at 2.52 to 2.68 and 2 at 3.16 to 3.26 Å). O2 has 2 Hf at 2.08 Å (158° apart) and 3 Sr (1 at 2.54, 1 at 2.79 and 1 at 2.88 Å). The shortest Sr–Hf distance is 3.41 Å.", "Formation energy: −3.715 eV per atom, from fcc Sr (space group Fm-3m, ferromagnetic in r²SCAN+rVV10, unlike the real metal; the moments lower it by about 8 meV per atom), hcp Hf (space group P6_3/mmc) and O₂ molecules.", "Magnetism: no moments survive from a start with parallel spins.", "Band gap (r²SCAN+rVV10): 4.78 eV, direct, at Γ.", "Band gap in r²SCAN+rVV10, with spin–orbit coupling: 4.67 eV, against 4.78 eV without it. With it the gap is direct, or nearly so.", "In r²SCAN+rVV10 the coupling raises the formation energy by 0.002 eV per atom, to −3.713."]}, "run_times": {"this_calculation": ["r²SCAN+rVV10 single point, 2 runs (20 atoms): 15 s (24 k-points) and 25 s (36 k-points, spin-polarised) on 4 vCPUs.", "r²SCAN+rVV10 single point (20 atoms, 150 k-points): 3 s on one H100 GPU.", "r²SCAN+rVV10 relaxation (20 atoms, 36 k-points, 5 steps): 70 s on 4 vCPUs (AMD EPYC 7R43).", "r²SCAN+rVV10 single point with band energies, 2 runs (20 atoms, 36 k-points): 15 s (bands at 11 k-points) and 29 s (bands at 72 k-points) on 4 vCPUs (Intel Xeon 6975P-C).", "r²SCAN+rVV10+SOC single point with band energies, 2 runs (20 atoms, 24 k-points): 3 s (bands at 12 k-points) and 4 s (with a search for the band edges over many further k-points) on one H100 GPU.", "Together these used 10 vCPU-minutes and 10 s of an H100."]}}